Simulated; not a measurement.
{"formula": "BiMn2PaO8", "space_group": "I-4m2", "property": "relaxed structure and formation energy", "method": {"name": "r²SCAN+U (U = 1.7 eV on Mn)", "program": "dft", "known_error": "On oxides and halides with a U in our tests, it missed measured formation enthalpies by 0.03 eV per atom and volumes by 1% on average."}, "notes": ["A learned potential took the relaxation's first steps, and DFT finished it. No distortion of lower symmetry was looked for, except any that an order of spins or orbitals brings, so the crystal may be unstable against one.", "The values with spin–orbit coupling rest on a further run, with no atom moved and the spins started along c. All the others leave it out. With Pa to Cm we haven't tested the coupling's effect on the formation energy against measurement, and it can differ much between functionals and between programs.", "The hull is built from a list of measured and predicted phases of these elements, in the same method. Most of those were relaxed by a learned potential and then loosely by DFT, which in a few left the potential's cell as it was.", "The energies of the metals with a U, and of O₂, F₂ and Cl₂, each have a shift that is fitted to measured formation enthalpies.", "A label such as Mn1 counts that element's sites, in the structure's order.", "Our list of phases has no other structure of this formula, so none was compared.", "Few compounds of Pa have been made, so a missing competing phase is likelier than usual.", "Protactinium has no stable isotope, so this crystal is radioactive.", "Its gap is called direct or indirect in the zone of the magnetic cell, which is twice as large as the crystal's primitive cell and folds its bands.", "In our tests on oxides, the gap in r²SCAN with a U missed measured ones by 0.5 eV on average, and was about as often too wide as too narrow.", "r²SCAN+U can choose the wrong magnetic order, or give one to a crystal that really has none."], "caution": "Some of these results are doubtful; see the notes after them.", "structure": {"cell": {"a": 7.036, "c": 6.612}, "sites": [["Bi", "2a", 0, 0, 0], ["Mn", "2b", 0, 0, 0.5], ["Mn", "2c", 0, 0.5, 0.25], ["Pa", "2d", 0, 0.5, 0.75], ["O", "8i", 0.1833, 0, 0.3156], ["O", "8i", 0.3286, 0, 0.9478]], "relaxed_in": "r²SCAN+U (U = 1.7 eV on Mn)", "before_relaxation": {"source": "a calculated one from the Alexandria database", "space_group": "I-4m2", "cell": {"a": 7.115, "c": 6.683}, "sites": [["Bi", "2a", 0, 0, 0], ["Mn", "2b", 0, 0, 0.5], ["Mn", "2c", 0, 0.5, 0.25], ["Pa", "2d", 0, 0.5, 0.75], ["O", "8i", 0.1854, 0, 0.3132], ["O", "8i", 0.3288, 0, 0.95]]}}, "values": {"formation_energy_eV_per_atom": -2.179, "energy_above_hull_meV_per_atom": 211, "band_gap_eV": 0.95, "gap_is_direct": false, "least_direct_gap_eV": 0.99, "density_g_per_cm3": 6.88, "volume_Å3_per_atom": 13.64, "magnetic_order": "antiferromagnetic", "kind_of_order_is_decided_in_this_method": true, "net_moment_μB_per_formula_unit": 0.0, "formation_energy_with_spin_orbit_eV_per_atom": -2.141, "band_gap_with_spin_orbit_eV": 0.88, "dimensions_of_bonding": 3, "is_polar": false, "nearest_neighbours_Å": {"Mn–O": 1.77, "Pa–O": 2.27, "Bi–O": 2.34}, "neighbours": {"Bi": "8 O (4 at 2.34 and 4 at 2.45 Å)", "Mn1": "4 O at 1.77 Å [MnO₄ tetrahedron, angles 93 to 118°]", "Mn2": "4 O at 1.78 Å [MnO₄, with angles of 85 and 123°]", "Pa": "8 O (4 at 2.27 and 4 at 2.33 Å)", "O1": "1 Mn at 1.77 Å, 1 Pa at 2.27 Å and 1 Bi at 2.45 Å", "O2": "1 Mn at 1.78 Å, 1 Pa at 2.33 Å and 1 Bi at 2.34 Å"}, "shortest_distances_of_other_pairs_Å": {"Bi–Mn": 3.31, "Mn–Pa": 3.31, "Bi–Pa": 3.89, "Mn–Mn": 3.89}, "lowest_mixture_of_other_formulas": [{"formula": "MnO2", "space_group": "P4_2/mnm", "share_of_atoms": 0.5, "formation_energy_eV_per_atom": -1.836, "structure_is_from": "the Materials Project"}, {"formula": "BiPaO4", "space_group": "R-3m", "share_of_atoms": 0.5, "formation_energy_eV_per_atom": -2.943, "structure_is_from": "our own calculations"}], "energy_above_that_mixture_meV_per_atom": 211}, "notes_on_the_results": {"notes": ["Through its 8 O, Bi shares edges with 2 Mn and 4 Pa, and corners with 4 Mn. Through its 4 O, Mn1 shares edges with 2 Bi, and corners with 4 Pa. Through its 4 O, Mn2 shares edges with 2 Pa, and corners with 4 Bi. Through its 8 O, Pa shares edges with 4 Bi and 2 Mn, and corners with 4 Mn.", "The formation energy is relative to rhombohedral Bi, Mn's fitted energy, tetragonal Pa and O₂'s fitted energy.", "In its magnetic order, a distortion shifts atoms by up to 0.01 Å, which is averaged out in the structure that is given.", "Occupations of the d shells' natural orbitals, out of 1 for each spin, with U = 1.7 eV on Mn: Mn1, majority 0.99, 0.98 × 2, 0.48 × 2 and minority 0.30 × 2, 0.20, 0.18, 0.15; Mn2, majority 0.99 × 2, 0.98, 0.52 × 2 and minority 0.30 × 2, 0.17, 0.16, 0.13.", "The electrons with a U may settle in several states, and this is the lowest that a search found in this cell.", "Spin–orbit coupling changes the gap by at most a third, and on average narrows the direct gaps by under a third of the least one, so the bands are taken not to be inverted by it."]}, "run_times": {"relaxation_and_ground_state": ["The learned potential PET-OMat, first guess at the structure, which DFT may not use (12 atoms): 9 s on 4 vCPUs (AMD EPYC).", "r²SCAN+U single point, 11 runs: from 17 s (12 atoms, 5×5×5 k-mesh, light settings) to 1.7 min (24 atoms, 48 k-points, spin-polarised, light settings) on 4 vCPUs (Intel Xeon), summing to 7.1 min.", "r²SCAN+U single point, 5 runs (spin-polarised): from 21 s (24 atoms, 64 k-points, light settings) to 2.3 min (24 atoms, 128 k-points) on 16 vCPUs (Intel Xeon), summing to 5.2 min.", "r²SCAN+U search for the lowest filling of the orbitals, 2 runs (spin-polarised, light settings): 22 s (12 atoms, 3×3×3 k-mesh) and 25 s (24 atoms, 9 k-points) on 4 vCPUs (Intel Xeon).", "r²SCAN+U relaxation, 2 runs (spin-polarised): 60 s (12 atoms, 5×5×5 k-mesh, 7 steps) and 6.1 min (24 atoms, 63 k-points, 8 steps) on 16 vCPUs (Intel Xeon).", "r²SCAN+U single point with band energies, 4 runs (24 atoms, spin-polarised): from 28 s (48 k-points, bands at 13 k-points) to 4.9 min (128 k-points, bands at 126 k-points) on 16 vCPUs, summing to 9.4 min.", "r²SCAN+U+SOC single point with band energies, 2 runs (24 atoms, 48 k-points): 3.6 min (bands at 13 k-points) and 46 min (with a search for the band edges over many further k-points) on 16 vCPUs (Intel Xeon).", "Together these used 20 vCPU-hours."]}}